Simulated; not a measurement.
{"formula": "CdZn4Se5", "space_group": "R3m", "property": "point defect", "of": {"defect": "Cd on Zn's site", "site": ["Zn", "3a", 0, 0, 0.4018]}, "method": {"name": "HSE06 supercell at one k-point, with the atoms held where r²SCAN left them after a search in PBEsol, and corrected for its size", "program": "VASP 6.6.1, with our DFT code for the band gap and the permittivities, and pydefect 0.10.1 for the correction"}, "notes": ["VASP then ran HSE06 on one of the defect's structures and on the perfect cell, with the atoms held. Those are the states that were stable in r²SCAN or might become so, and the hybrid hasn't tested any other charge. The valence-band top is the perfect cell's highest level, moved by r²SCAN's step from its k-point to the true top, and the gap of 1.9 eV is HSE06's by our DFT code.", "An electron that might trap itself beside it wasn't sought. Only the nearest neighbours are listed, so longer bonds may be left out.", "The remaining notes are on the crystal's structure and ground state.", "The gap in r²SCAN is typically 20 to 30% too narrow, by our tests."], "caution": "The crystal's structure or ground state is in some doubt; see the notes after the results.", "values": {"host_band_gap_eV": 1.91, "stable_charges": [0], "transition_levels": []}, "structure": {"cell": {"a": 4.061, "c": 50.14}, "sites": [["Cd", "3a", 0, 0, 0], ["Zn", "3a", 0, 0, 0.1979], ["Zn", "3a", 0, 0, 0.4018], ["Zn", "3a", 0, 0, 0.5958], ["Zn", "3a", 0, 0, 0.7998], ["Se", "3a", 0, 0, 0.0526], ["Se", "3a", 0, 0, 0.2468], ["Se", "3a", 0, 0, 0.4507], ["Se", "3a", 0, 0, 0.6445], ["Se", "3a", 0, 0, 0.8487]], "relaxed_in": "r²SCAN", "starting_structure": "a calculated one from the Alexandria database"}, "ground_state": {"method": "r²SCAN", "program": "our DFT code", "energy_above_hull_meV_per_atom": 17, "magnetic_order": "none"}, "notes_on_the_results": {"notes": ["Charges from +2 to −2 were calculated, in a supercell of 70 atoms whose images lie 10.7 Å apart. There, at one mean-value k-point, away from Γ, VASP relaxed 17 defect structures with PBEsol, and then, with r²SCAN, the best at each charge that the defect held. A relaxation stops, often at its first step in the second functional, once it is predicted to gain under 4 meV more in the first or 8 meV in the second, and that gain is counted. One that runs out of steps may have up to 50 meV left. The size correction (after Kumagai and Oba) uses a static permittivity of 9.6 to 9.8 by axis. Of three sites it is on the one that is lowest at a charge of 0, by 0.01 and 0.01 eV in PBEsol. Its other charges were started only there, and on another site its levels may differ. Of the four sites that Zn has, only three were calculated.", "The defect is neutral at every Fermi level, with no level found in the gap. No positive state was found to be stable in the gap. No negative state was found to be stable in the gap.", "Counting from the valence-band top, the study from r²SCAN's energies, in the same gap, has no level in the gap.", "At a charge of 0, it has 4 Se at 2.62 Å, where Zn had 4 Se at 2.47 Å.", "The remaining notes are on the crystal's structure and ground state.", "Another structure of this formula, one from the Materials Project in space group I-4m2, lies 8 meV per atom below the crystal."], "on_the_method": {"known_error": "This sort of defect wasn't checked systematically, but donors' levels deeper than 0.1 eV were 0.3 eV from measured ones on average, and anion vacancies' 0.5 eV."}}, "run_times": {"this_property": ["Our DFT code, r²SCAN single point (10 atoms, 49 k-points): 9 s on 4 vCPUs (AMD EPYC).", "Our DFT code, HSE06 single point (10 atoms, 100 k-points): 84 s on 16 vCPUs (AMD EPYC).", "Our DFT code, r²SCAN single point with band energies (10 atoms, 100 k-points, bands at 4 k-points): 11 s on 4 vCPUs (AMD EPYC).", "Our DFT code, r²SCAN DFPT Γ-point phonons, permittivity and Born charges with their ground state (10 atoms, 121 k-points, further k-points of its own for the field's response): 79 s on 16 vCPUs (AMD EPYC).", "pydefect, finite-size charge corrections, 13 runs: 2 to 3 s each on 4 vCPUs (AMD EPYC), summing to 31 s.", "Its runs, timed or not, include those on the perfect crystal, and the semilocal search for the defect's structures."]}}